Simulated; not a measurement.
{"formula": "ZrFe2SiC", "space_group": "Cmcm", "property": "magnetic ground state among collinear orders", "method": {"name": "r²SCAN", "program": "dft", "known_error": "On metals of V to Ni other than oxides and halides in our tests, it told rightly whether a magnet has a net moment or is an antiferromagnet in 82 of 96, made strong magnets' net moments 14% too large on average, and gave moments to 13 of 22 that have no magnetic order. Its competing phases and elements may have used any of our builds. Put on one zero, their energies agreed within 0.13 meV per atom in nine of ten, but about one magnetic run in fifty ended in another state."}, "notes": ["The moments are spins alone, and a site's is that within a sphere whose radius is about 0.4 of its atom's shortest bond.", "r²SCAN puts the magnetic metals Cr, Fe and Co too low in energy beside many of their compounds, so one that has been made can seem unstable, most of all where that element is among its competing phases.", "Plain r²SCAN's moments in the antiferromagnetic metals that we tested were about right where the measured ones are large, but 1 to 2 μB too high where those are about 2 μB or less. Plain r²SCAN also gives moments, small or large, to many metals that have no magnetic order."], "caution": "Some of these results are doubtful; see the notes after them.", "values": {"magnetic_order": "antiferromagnetic", "kind_of_order_is_decided_in_this_method": true, "net_moment_μB_per_formula_unit": 0.0, "site_moments_μB": {"Fe": [1.78, -1.78]}, "list_of_orders": [{"order": "the ground state's order (spins opposed in none of the Fe–Fe pairs at 2.60 Å, all at 2.70 Å and all at 3.60 Å)", "energy_meV_per_magnetic_atom": -60}, {"order": "spins opposed in none of the Fe–Fe pairs at 2.60 Å, none at 2.70 Å and all at 3.60 Å", "energy_meV_per_magnetic_atom": -16.9}, {"order": "parallel spins", "energy_meV_per_magnetic_atom": 0}, {"order": "spins opposed in none of the Fe–Fe pairs at 2.60 Å, all at 2.70 Å and none at 3.60 Å", "energy_meV_per_magnetic_atom": 2.8}, {"order": "spins opposed in all of the Fe–Fe pairs at 2.60 Å, none at 2.70 Å and all at 3.60 Å", "energy_meV_per_magnetic_atom": 64}]}, "structure": {"cell": {"a": 3.41, "b": 10.677, "c": 6.883}, "sites": [["Zr", "4c", 0, 0.4622, 0.25], ["Fe", "8f", 0, 0.1649, 0.054], ["Si", "4c", 0, 0.738, 0.25], ["C", "4a", 0, 0, 0]], "relaxed_in": "r²SCAN", "starting_structure": "a calculated one, made by putting other elements into a structure from the Materials Project or the Crystallography Open Database and relaxing it with the learned potential PET-OMat"}, "ground_state": {"method": "r²SCAN", "program": "dft", "energy_above_hull_meV_per_atom": 99}, "notes_on_the_results": {"notes": ["By their coarse meshes of k-points, the list's energies can be several meV off.", "Spins are parallel out to 2.60 Å, and opposed in all of the Fe–Fe pairs at 2.70 Å and in none at 3.41 Å.", "This is the lowest state found from 26 collinear starts. The list's distances and energies, per Fe, are from rougher runs with fewer k-points, on one structure close to the final one. With the two compared states relaxed and with the full k-points, this state lies 40 meV per Fe below parallel spins. The list leaves out further states, from +29 up."]}}